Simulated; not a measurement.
{"subject": "Diffusion of one Ru adatom on Ru(0001) with a quarter monolayer of S", "series": ["Adatoms on Ru(0001) with a quarter monolayer of S, in which the adatom changes", "Ru adatoms on Ru(0001), with a quarter monolayer of an adsorbate, in which the adsorbate changes"], "substrate": "The cell has Ru₆₄S₄ and one adatom, in 10.79 × 10.79 Å at 60°, and is 23.5 Å high. It was cut from the hcp crystal (a = 2.697 Å in r²SCAN+rVV10, and r²SCAN+rVV10's c/a of 1.577), with close-packed rows along x, and its lowest 32 atoms are held. The added element's arrangement is a chosen model, p(2×2) and begun in the hcp hollows, and wasn't compared with others, such as mixed, clustered or misfitted ones. The clean slab was relaxed in each semilocal method, also from one random shake, which found nothing lower by over 0.02 eV. No other reconstruction was tried, whatever the real face does.", "method": {"r²SCAN+rVV10": "Plane-wave PAW in the DFT code, with a cutoff of 450 eV (the middle of a smooth one), 3 × 3 k-points centred on Γ, Gaussian smearing of 0.15 eV extrapolated to zero, and a dipole correction. Spin is collinear, with a free moment. Each site and saddle is converged to 0.03 eV/Å on DFT's own forces, and each saddle's DFT curvature along its path is negative or nearly zero, unless a doubt says otherwise. Forces had an SCF tolerance of 1e-6 eV an atom, which is looser than the default. Each energy had the default, and the program's search for lower electronic states.", "PBEsol": "Converged in the same way at its own lattice constant (-0.2%), with a cutoff of 420 eV. Its points began at r²SCAN+rVV10's, and it had no search of its own for other sites or paths.", "RPBE": "Converged in the same way at its own lattice constant (+1.4%), with a cutoff of 420 eV. Its points began at r²SCAN+rVV10's, and it had no search of its own for other sites or paths.", "search": "The learned potential PET-MAD-S v1.6.0, corrected to this case's 31 r²SCAN+rVV10 points, proposed the structures. From 10 unlike places it found 2 sites and traced 5 paths between sites. Exchange with the surface's atoms isn't covered. Every energy here is DFT's, but which sites a saddle joins, and the stability of each point in other directions, rest on that corrected potential.", "left_out": "The energies have no zero-point or thermal part, and no spin–orbit coupling. The cell is neutral, and the surface has no defects but those named."}, "known_errors": ["No measurement on a strained, capped, alloyed or partly covered metal was compared. Against 87 measured barriers on flat faces, mostly of metals, r²SCAN+rVV10's median error is 26% (0.08 eV), more often too high than too low, which misses our mark of 20%. Between cases that share an adatom or a substrate and differ by over 0.1 eV, it has the right order in 169 of 186 pairs, with a mean error of 47% of the mean difference. The measurements have errors too, and those of different laboratories sometimes differ severalfold. On the 67 that all three have, the median errors are 25% in r²SCAN+rVV10, 26% in PBEsol and 19% in RPBE.", "Against 26 measured adsorption energies of metal atoms, nearly all on metals, r²SCAN+rVV10's median error is 26% (0.53 eV; always guessing the measured median gives 15%), and it binds too strongly in 21. That misses our mark of 10%.", "A harder search from other starts, begun on another potential, was made for 24 random cases of this sort. It changed none of 31 barriers by over 0.03 eV, and 2 more had a value in only one of the searches. Rearranged structures are only met by chance, and it met one over 0.1 eV below the usual search's lowest in 1 of those cases. In one its lowest site was 1.6 eV (20%) higher.", "In 15 random cases on flat metals, two more layers with a finer k-mesh and more vacuum changed barriers by a mean of 0.01 eV (2% of their mean size) and at most 0.03 eV, and adsorption energies by a mean of 0.04 eV (1% or less of their mean size) and at most 0.14 eV. In 1 case the larger cell gave no barrier. In one more the two cells' lowest sites were unlike structures, 2.8 eV apart.", "In 11 random cases on flat metals, a wider cell changed barriers by a mean of 0.01 eV (3% of their mean size) and at most 0.07 eV, and adsorption energies by a mean of 0.04 eV (1% of their mean size) and at most 0.11 eV. In one more the two cells' lowest sites were unlike structures, 1.1 eV apart."], "meanings": "An adsorption energy is from the clean slab and the free atom, and is negative where the atom binds. A barrier for hopping is the highest saddle on the lowest route that was found from the adatom's lowest site to a copy of it, less that site's energy. A structure counts as rearranged, and not as a site, if an atom of the slab has left its place, or if the adatom lies over 2 Å below where it would touch the slab from above (by covalent radii). The capping S isn't counted in that height, so a site may lie between the caps or under them. At a site the S may have moved to the next hollow, but not off the slab.", "energies_eV": {"barrier for hopping, in the easiest direction": {"r²SCAN+rVV10": 0.632, "PBEsol": 0.716, "RPBE": 0.599}, "adsorption energy": {"r²SCAN+rVV10": -5.016, "PBEsol": -6.036, "RPBE": -4.424}}, "agreement_between_methods": ["The barrier for hopping spans 0.117 eV among these 3 methods, or 18% of their mean size.", "The adsorption energy spans 1.612 eV among these 3 methods, or 31% of their mean size.", "They agree on the sign of each energy that more than one of them gives."], "rates_per_second": {"about": "At 25, 100, 250 and 400 °C, for crossing one copy of that saddle from the site that its barrier counts from, by transition-state theory with no tunnelling or recrossing. The prefactors haven't been checked against measurements, and an error of 0.1 eV in a barrier changes a rate 49-fold at 25 °C and 5.6-fold at 400 °C.", "hopping, in the easiest direction": {"prefactor": "6.2e12, 7.8e12, 1.1e13, 1.4e13 (assumed to be kT/h, so these rates may be tenfold off or more)", "r²SCAN+rVV10": "1.3e2, 2.3e4, 8.9e6, 2.6e8", "PBEsol": "4.9e0, 1.7e3, 1.4e6, 6.1e7", "RPBE": "4.7e2, 6.3e4, 1.8e7, 4.6e8", "fastest_over_slowest": "95, 38, 13, 7.5"}}, "routes_in_r²SCAN+rVV10": {"barrier for hopping, in the easiest direction": "Routes of this height span the whole plane. On the corrected potential one of them has 5 moves, of 1.4, 0.5, 2.2, 0.5 and 1.4 Å, and advances by (5.4, 0.0) Å."}, "sites_and_saddles_in_r²SCAN+rVV10": {"lowest site": {"place": "0.3 Å from an hcp hollow (above an atom of the second layer)", "nearest_neighbours_A": "1 Ru at 2.42, 2 S at 2.47, 2 Ru at 2.57", "height_over_the_clean_slab's_outermost_atom_A": 0.27, "most_displaced_atom_of_the_slab": "S, by 0.29 Å", "adatom's_Bader_charge_e": 0.34, "adatom's_Hirshfeld_moment_muB": 1.48, "cell's_moment_muB": 2.87, "change_in_the_work_function_eV": -0.41, "atoms_around_the_adatom_A": "Ru 0.00 0.00 0.00; Ru -1.19 -0.69 -1.99; S 1.35 -2.06 -0.14; S -1.11 2.20 -0.14; Ru 0.27 1.67 -1.93; Ru 1.58 -0.61 -1.93; Ru -2.54 1.64 -1.90; Ru 0.15 -3.02 -1.90; Ru 2.88 1.66 -1.92; Ru 0.21 0.12 -4.06"}, "saddle of the hop": {"energy_over_the_lowest_site_eV": 0.632, "nearest_neighbours_A": "1 S at 2.26, 1 Ru at 2.32, 1 Ru at 2.66, 1 Ru at 2.67", "height_over_the_clean_slab's_outermost_atom_A": 0.29, "most_displaced_atom_of_the_slab": "S, by 1.78 Å, with its neighbours 1 Ru at 2.26, 1 Ru at 2.29, 2 Ru at 2.44 Å", "adatom's_Bader_charge_e": 0.21, "adatom's_Hirshfeld_moment_muB": 1.69, "cell's_moment_muB": 2.63, "change_in_the_work_function_eV": -0.43, "adatom's_rough_share_of_the_motion_along_the_path": 0.86, "atoms_around_the_adatom_A": "Ru 0.00 0.00 0.00; S 0.01 -2.26 -0.13; Ru 0.01 1.19 -1.99; Ru -1.40 -1.28 -1.87; Ru 1.41 -1.28 -1.87; Ru -2.65 1.05 -2.00; Ru 2.67 1.05 -2.00; Ru 0.01 -0.48 -4.04; Ru -1.29 3.38 -1.94; Ru 1.30 3.37 -1.95; Ru 0.01 -3.60 -2.00"}, "other site 1": {"energy_over_the_lowest_site_eV": 0.492, "nearest_neighbours_A": "1 Ru at 2.36, 1 S at 2.38, 1 Ru at 2.58, 1 Ru at 2.61", "height_over_the_clean_slab's_outermost_atom_A": 0.28, "most_displaced_atom_of_the_slab": "S, by 1.19 Å, with its neighbours 1 Ru at 2.31, 1 Ru at 2.35, 1 Ru at 2.38, 1 Ru at 2.71 Å", "adatom's_Bader_charge_e": 0.24, "adatom's_Hirshfeld_moment_muB": 1.73, "cell's_moment_muB": 2.52, "change_in_the_work_function_eV": -0.41, "atoms_around_the_adatom_A": "Ru 0.00 0.00 0.00; Ru -1.16 0.66 -1.95; S -1.08 -2.12 -0.07; Ru 1.56 0.55 -1.97; Ru 0.29 -1.76 -1.90; Ru 0.19 2.90 -1.89; Ru -2.47 -1.75 -1.92; Ru 2.90 -1.77 -1.92; S 1.61 3.73 -0.26"}}, "clean_surface": {"work_function_eV": {"r²SCAN+rVV10": 5.25, "PBEsol": 5.17, "RPBE": 5.04}, "top_layer's_d_band_centre_from_the_Fermi_level_eV": {"r²SCAN+rVV10": {"Ru": -1.73}}}, "free_atom": {"moment_muB": {"r²SCAN+rVV10": 4.0, "PBEsol": 4.0, "RPBE": 4.0}}, "notes_on_the_results": {"doubts": ["The methods give the adatom unlike spins at its lowest site, with 1.5 μB in r²SCAN+rVV10, 0.0 μB in PBEsol and 0.0 μB in RPBE."]}, "run_times": ["r²SCAN+rVV10 relaxation of a bulk metal in the DFT code (2 atoms): 12 s on 8 vCPUs (AMD EPYC).", "r²SCAN+rVV10 relaxation of a clean slab (68 atoms): 575 s on 16 vCPUs (AMD EPYC).", "search for sites and paths on the learned potential PET-MAD-S v1.6.0 (69 atoms): 206 s on 8 vCPUs (Intel Xeon).", "r²SCAN+rVV10 single points that steer the search in the DFT code, 5 runs (69 atoms): 119 to 283 s each on 16 vCPUs (AMD EPYC).", "search for sites and paths on the learned potential PET-MAD-S v1.6.0, corrected to the DFT points so far, 3 runs (69 atoms): 214 to 283 s each on 8 vCPUs (Intel Xeon).", "r²SCAN+rVV10 points that settle a minimum, and its search for lower states, in the DFT code, 2 runs (69 atoms): 781 to 905 s each on 16 vCPUs (AMD EPYC).", "r²SCAN+rVV10 points that settle a saddle, and its search for lower states, in the DFT code, 3 runs (69 atoms): 558 to 1,653 s each on 16 vCPUs (AMD EPYC).", "r²SCAN+rVV10 single point of a clean slab, with the search for lower states, in the DFT code (68 atoms): 785 s on 16 vCPUs (AMD EPYC).", "r²SCAN+rVV10 states of a free atom in the DFT code (1 atoms): 40 s on 8 vCPUs (AMD EPYC).", "r²SCAN+rVV10 single points for the adatom's vibrations in the DFT code, 2 runs (69 atoms): 493 to 734 s each on 16 vCPUs (AMD EPYC, Intel Xeon).", "PBEsol relaxation of a bulk metal in the DFT code (2 atoms): 8 s on 8 vCPUs (AMD EPYC).", "PBEsol relaxation of a clean slab, 2 runs (68 atoms): 22 to 243 s each on 16 vCPUs (AMD EPYC).", "PBEsol single point of a clean slab, with the search for lower states, in the DFT code (68 atoms): 288 s on 16 vCPUs (AMD EPYC).", "PBEsol states of a free atom in the DFT code (1 atoms): 14 s on 8 vCPUs (AMD EPYC).", "PBEsol points that settle a minimum, and its search for lower states, in the DFT code (69 atoms): 592 s on 16 vCPUs (AMD EPYC).", "PBEsol points that settle a saddle, and its search for lower states, in the DFT code, 3 runs (69 atoms): 460 to 1,821 s each on 16 vCPUs (AMD EPYC, Intel Xeon).", "RPBE relaxation of a bulk metal in the DFT code (2 atoms): 8 s on 8 vCPUs (AMD EPYC).", "RPBE relaxation of a clean slab, 2 runs (68 atoms): 22 to 321 s each on 16 vCPUs (AMD EPYC).", "RPBE single point of a clean slab, with the search for lower states, in the DFT code (68 atoms): 283 s on 16 vCPUs (AMD EPYC).", "RPBE states of a free atom in the DFT code (1 atoms): 16 s on 8 vCPUs (AMD EPYC).", "RPBE points that settle a minimum, and its search for lower states, in the DFT code (69 atoms): 605 s on 16 vCPUs (AMD EPYC).", "RPBE points that settle a saddle, and its search for lower states, in the DFT code, 3 runs (69 atoms): 449 to 1,019 s each on 16 vCPUs (AMD EPYC, Intel Xeon 6975P-C)."]}